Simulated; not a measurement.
{"formula": "As2S3", "space_group": "P2_1/c", "property": "sound speeds, the Debye temperature, and rough estimates of the thermal conductivity", "method": {"name": "Christoffel's equation for sound, starting from the crystal as relaxed in PBE+D3", "program": "dft", "run_in": "PBE+D3", "by_quantity": ["Debye temperature, longitudinal speed of sound, transverse speed of sound: PBE+D3, from the elastic constants"], "in_general": "The elastic constants, from strained cells in the ground state's own method, give the speeds and the Debye temperature. Cahill's model gives the conductivity of a glass, and Slack's formula a rough one for the crystal, with no scattering calculated and the anharmonicity guessed from Poisson's ratio. In our test on 51 measured crystals, with r²SCAN's elastic constants, Slack's was typically off by a factor of 2.6, either way. The ground state's own program gives the stresses. Our own scripts fit the elastic constants to them, and apply the published formulas."}, "structure": {"cell": {"a": 4.05, "b": 9.39, "c": 12.218, "beta": 108.9}, "sites": [["As", "4e", 0.1131, 0.3091, 0.2376], ["As", "4e", 0.3855, 0.1765, 0.0124], ["S", "4e", 0.0735, 0.7031, 0.1206], ["S", "4e", 0.1606, 0.0946, 0.1534], ["S", "4e", 0.394, 0.6162, 0.8989]], "relaxed_in": "PBE+D3", "starting_structure": "a measured one from the Crystallography Open Database"}, "values": {"longitudinal_sound_speed_of_a_polycrystal_in_km/s": 3.46, "shear_sound_speed_of_a_polycrystal_in_km/s": 2.12, "Debye_mean_of_the_sound_speeds_in_km/s": 2.19, "highest_sound_speed_in_any_direction_in_km/s": 5.42, "lowest_sound_speed_in_any_direction_in_km/s": 1.3, "acoustic_impedance_of_a_polycrystal_in_MRayl": 12.9, "Debye_temperature_from_the_elastic_constants_in_K": 233, "least_lattice_thermal_conductivity_at_300_K_by_Cahill's_model_in_W/(m_K)": 0.52, "lattice_thermal_conductivity_at_300_K_by_Slack's_formula_in_W/(m_K)": 1.6}, "notes_on_the_results": {"notes": ["Sound, from the elastic constants by the DFT code's PBE+D3: in a polycrystal 3.46 km/s lengthwise and 2.12 in shear, from a bulk modulus of 22.3 GPa, a shear modulus of 16.7 GPa and a density of 3.72 g/cm³. Its acoustic impedance is 12.9 MRayl.", "The three waves' speeds in km/s are 2.99, 2.81 and 1.36 along a; 3.08, 2.02 and 1.30 along b; 5.33, 2.80 and 1.83 along c. Over all directions they range from 1.30 to 5.42.", "Debye temperature: 233 K, from a mean speed of 2.19 km/s, which is over the single crystal's directions and weights the slowest waves most.", "Cahill's model gives 0.52 W/(m K) at 300 K for the conductivity that its lattice would have as a glass, which is roughly the least that it could have.", "Slack's formula gives 1.6 W/(m K) at 300 K, for 20 atoms in the primitive cell and a Grüneisen parameter of 1.28, which is only guessed from Poisson's ratio, 0.20. No scattering of phonons was calculated."]}, "run_times": {"this_calculation": ["PBE+D3 relaxation in a fixed cell for the elastic constants, 9 runs (20 atoms, 48 k-points): from 12 s (3 steps) to 50 s (7 steps) on 16 vCPUs (AMD EPYC), summing to 4.4 min."]}}